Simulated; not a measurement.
{"material": "amorphous As₂₀Ge₂₀Se₃₃Te₂₇", "family": "selector and phase-change alloys", "design": {"base": "Se", "second": "Ge", "second_percent": 20, "third": "Te", "third_percent": 27, "fourth": "As", "fourth_percent": 20}, "nominal_atomic_percent": {"As": 20.0, "Ge": 20.0, "Se": 33.0, "Te": 27.0}, "method": "A learned potential (a NEP) cooled 6 melts of about 100 atoms (starting temperature 1200 K) at 0.7 K/ps, under 0.3 GPa, and another, PET-MAD, annealed them. r²SCAN+rVV10 then relaxed each glass's atoms and volume at 0 K. The melts were cooled under a load, which was chosen to bring six trial glasses near their measured densities. So fast a quench leaves more disorder than a real glass has, and the composition may really crystallise or unmix. VASP then calculated the cells in r²SCAN+rVV10 at one k-point, without spin. A cell counts as relaxed if no force is over 0.15 eV/Å. A learned potential proposes how the ions follow a strain or a field, and directions in which it slides are pinned. That can leave one cell's modulus a fifth too high. The moduli are Voigt's averages, an upper bound. Neighbours are counted within 0.4 Å of the sum of their covalent radii but not across four-membered rings, and their means are over the atoms. The mean bond length averages each kind of bond's median. The formation energy is from the elements' crystals and molecules, whose runs had their own cutoff and k-meshes, with no correction. The electrons' responses are plain r²SCAN's. The spectrum is of independent electrons on a finer mesh, with the empty bands raised by HSE06's shift. Tauc's line is fitted where α is 100,000 to 400,000 per cm. The index is at 1550 nm, from that spectrum alone. The index leaves out the defects' absorption, below the Tauc gap or under 0.25 eV in r²SCAN. A nearly gapless cell's index can be a fifth from the others'.", "check_against_measurements": {"summary": "Against measurements on chalcogenide films and glasses, this method's mean error, and its root-mean-square error in a change, were: density 3% low and 4% (32 cases, and 1 with no value); Young's modulus 14% low and 20% (32 cases); index 7% high and 11% (18 cases); dielectric constant κ 4% high and 24% (8 cases, and 2 with no value); Tauc gap 22% low and 29% (27 cases). Over amorphous materials of all sorts, they were 1% high and 2% for 50 bond lengths, and 1% high and 13% for 53 coordination numbers. Between like materials the Tauc gap did no better than predicting no change. There were too few cases to judge dielectric constant κ. No formation energy or thermal conductivity was compared.", "properties": {"density": {"bar": "met", "least_change_taken_as_resolved": "10%"}, "Young's modulus": {"bar": "missed, with an error in a change of 20%, against a bar of 13% and 44% for predicting no change", "least_change_taken_as_resolved": "22%"}, "refractive index": {"bar": "missed, with an error in a change of 11%, against a bar of 3.5% and 22% for predicting no change", "least_change_taken_as_resolved": "13%"}, "mean bond length": {"bar": "missed, with an error in a change of 2.7% among films, against a bar of 2% and 22% for predicting no change", "least_change_taken_as_resolved": "4%"}, "mean coordination number": {"bar": "missed, with an error in a change of 13% (15% among films), against a bar of 10% and 69% for predicting no change", "least_change_taken_as_resolved": "17%"}}, "failed": {"Tauc gap, between like materials": "an error in a change of 29%, against a bar of 9% and 24% for predicting no change"}}, "remarks": ["Tauc's line is fitted to the cells' mean r²SCAN spectrum of independent electrons, raised by that much, where α is 100,000 to 400,000 cm⁻¹."], "density_g_per_cm3": {"mean": 4.741, "standard_error": 0.021, "cells": 6}, "youngs_modulus_gpa": {"mean": 18.418, "standard_error": 0.806, "cells": 6}, "refractive_index": {"mean": 3.198, "standard_error": 0.045, "cells": 4}, "static_dielectric_constant": {"mean": 13.723, "standard_error": 0.373, "cells": 4}, "tauc_gap_ev": {"mean": 1.019, "standard_error": 0.038, "cells": 4}, "mean_coordination": {"mean": 2.617, "standard_error": 0.014, "cells": 6}, "mean_bond_length_angstrom": {"mean": 2.504, "standard_error": 0.003, "cells": 6}, "formation_energy_ev_per_atom": {"mean": -0.042, "standard_error": 0.003, "cells": 6}, "reuss_lower_bound_on_youngs_modulus_gpa": 16.331, "neighbours": {"As": {"As": {"number": 0.8, "median_distance_angstrom": 2.505}, "Ge": {"number": 0.35, "median_distance_angstrom": 2.491}, "Se": {"number": 0.933, "median_distance_angstrom": 2.422}, "Te": {"number": 0.917, "median_distance_angstrom": 2.643}}, "Ge": {"As": {"number": 0.35, "median_distance_angstrom": 2.491}, "Ge": {"number": 0.083, "median_distance_angstrom": 2.478}, "Se": {"number": 2.3, "median_distance_angstrom": 2.39}, "Te": {"number": 1.208, "median_distance_angstrom": 2.609}}, "Se": {"As": {"number": 0.566, "median_distance_angstrom": 2.422}, "Ge": {"number": 1.394, "median_distance_angstrom": 2.39}, "Te": {"number": 0.066, "median_distance_angstrom": 2.625}}, "Te": {"As": {"number": 0.679, "median_distance_angstrom": 2.643}, "Ge": {"number": 0.895, "median_distance_angstrom": 2.609}, "Se": {"number": 0.08, "median_distance_angstrom": 2.625}, "Te": {"number": 0.42, "median_distance_angstrom": 2.773}}}, "spectrum": {"note": "Near and below the gap it includes the defect states that so fast a quench leaves.", "photon_energy_ev": [0.5, 1.0, 1.5, 2.0, 2.5, 3.0, 3.5, 4.0], "epsilon_2": [0.005, 0.358, 2.454, 6.046, 8.45, 9.032, 9.444, 9.373]}, "notes_on_the_results": {"remarks": ["HSE06's highest filled and lowest empty levels at Γ, which may be a defect's, lie 1.16, 1.29, 1.13, 1.04 eV apart in the cells. It puts the six levels on each side of the gap 0.42 eV further apart, on average, than r²SCAN does.", "The cells' own indices are 3.310, 3.099, 3.165, 3.215, and those cells' mean density is 4.725 g/cm³."]}, "run_times": ["melt and quench on a learned NEP in LAMMPS, and an anneal on PET-MAD-S 1.6, 6 runs (100 atoms): 1,058 to 1,164 s each on 4 vCPUs (AMD EPYC).", "r²SCAN+rVV10 relaxation in VASP, 6 runs (100 atoms): 504 to 1,632 s each on 16 vCPUs (AMD EPYC).", "r²SCAN response to a field in VASP, 4 runs (100 atoms): 1,616 to 2,787 s each on 16 vCPUs (AMD EPYC, Intel Xeon).", "r²SCAN+rVV10 force constants in VASP, 4 runs (100 atoms): 326 to 612 s each on 16 vCPUs (AMD EPYC, Intel Xeon).", "r²SCAN+rVV10 elastic constants in VASP, 6 runs (100 atoms): 665 to 1,403 s each on 16 vCPUs (AMD EPYC, Intel Xeon).", "HSE06 levels in VASP, 4 runs (100 atoms): 152 to 238 s each on 16 vCPUs (AMD EPYC).", "r²SCAN optical spectrum in VASP, 4 runs (100 atoms): 357 to 653 s each on 16 vCPUs (AMD EPYC, Intel Xeon)."]}